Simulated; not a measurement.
{"formula": "CsBr", "space_group": "Pm-3m", "property": "Seebeck coefficient against doping and temperature", "of": {"carriers": "holes"}, "method": {"name": "Boltzmann equation at a constant relaxation time, on r²SCAN's bands with spin–orbit coupling and without rVV10", "program": "The DFT code and BoltzTraP2 26.3.1", "known_error": "In our only tests with gaps over 1 eV in r²SCAN, on three oxides and TiCoSb, whose gaps reach 2.2 eV, it fell short of all 14 measured coefficients, typically by a third."}, "notes": ["BoltzTraP2 interpolated the bands from 82 k-points that symmetry leaves distinct, and misses further points near the edges by about 1 meV.", "Each mass is that of one parabolic band with as many holes and the same conductivity or Seebeck coefficient.", "While one sign of carrier conducts, the coefficient depends on how the relaxation time changes with energy, and not on its length. The second set of values has scattering in proportion to the density of states, which in doped crystals missed measurements by more, nearly always falling short, and sometimes had the wrong sign.", "Doping only moves the Fermi level in the static crystal's bands, which is crude at 10²¹ per cm³. Phonon drag and polarons are left out, and whether the crystal can be so doped or so heated isn't calculated.", "The remaining notes are on the crystal's structure and ground state.", "The gap of a halide in r²SCAN+rVV10 is typically 25 to 35% too narrow, by our tests."], "caution": "Some of these results are doubtful; see the notes after them.", "structure": {"cell": {"a": 4.261}, "sites": [["Cs", "1a", 0, 0, 0], ["Br", "1b", 0.5, 0.5, 0.5]], "relaxed_in": "r²SCAN+rVV10", "starting_structure": "a measured one from the Crystallography Open Database"}, "values": {"net_doping_per_cm3": [1e+18, 1e+19, 1e+20, 1e+21], "seebeck_coefficient_microvolt_per_K": {"300 K": [647, 449, 258, 118], "600 K": [783, 585, 389, 214], "900 K": [850, 652, 454, 264]}, "seebeck_coefficient_with_scattering_by_density_of_states_microvolt_per_K": {"300 K": [577, 379, 190, 38], "600 K": [684, 486, 290, 116], "900 K": [764, 566, 369, 187]}, "conductivity_over_relaxation_time_1e18_per_ohm_m_s": {"300 K": [0.012, 0.12, 1.2, 10], "600 K": [0.0096, 0.095, 0.94, 8.6], "900 K": [0.0077, 0.077, 0.77, 7.3]}, "fermi_level_below_the_valence_band_top_eV": {"300 K": [-0.13, -0.07, 0.0, 0.09], "600 K": [-0.33, -0.21, -0.09, 0.05], "900 K": [-0.56, -0.38, -0.2, -0.02]}, "conductivity_mass_in_electron_masses": {"300 K": [2.3, 2.3, 2.3, 2.7], "600 K": [2.9, 3.0, 3.0, 3.3], "900 K": [3.7, 3.7, 3.7, 3.9]}, "seebeck_mass_in_electron_masses": {"300 K": [3.3, 3.3, 3.4, 4.4], "600 K": [4.7, 4.7, 4.8, 5.4], "900 K": [5.3, 5.3, 5.3, 5.5]}, "highest_power_factor_over_relaxation_time_1e10_W_per_m_K2_s": {"300 K": 14, "600 K": 39, "900 K": 51}, "doping_at_that_power_factor_per_cm3": {"300 K": 1e+21, "600 K": 1e+21, "900 K": 1e+21}, "seebeck_coefficient_at_that_power_factor_microvolt_per_K": {"300 K": 118, "600 K": 214, "900 K": 264}, "gap_of_these_bands_eV": 5.2}, "ground_state": {"method": "r²SCAN+rVV10", "program": "dft", "energy_above_hull_meV_per_atom": 0, "magnetic_order": "none"}, "notes_on_the_results": {"notes": ["The bands have a gap of 5.20 eV, against a gap of 5.38 eV without spin–orbit coupling.", "Within 0.3 eV of their top, the valence bands have maxima at Γ (one valley, shared by 2 bands) and at M (3 valleys, 0.14 eV lower). Valleys with a barrier of under 15 meV between them count as one.", "The highest power factor is sought among the dopings of 10¹⁷ to 10²¹ per cm³ that give the coefficient the carriers' own sign, and leave the Fermi level within 0.5 eV of the gap. At 300, 600 and 900 K it is still rising at one of those limits.", "The remaining notes are on the crystal's structure and ground state.", "Only estimates put some other structures of this formula higher, so one may still be lower. They rest on stored DFT results in the DFT code's r²SCAN, shifted by a fit to the scale of the DFT code's r²SCAN+rVV10. Only the shift depends on structures that a learned potential relaxed."]}, "run_times": {"this_property": ["r²SCAN single point, 2 runs (2 atoms): 4 s (108 k-points) and 5 s (500 k-points) on 4 vCPUs (AMD EPYC).", "r²SCAN single point with band energies, 2 runs (2 atoms, 108 k-points): 4 s (bands at 2 k-points) and 5 s (bands at 48 k-points) on 4 vCPUs (AMD EPYC).", "r²SCAN+SOC single point with band energies, 3 runs (2 atoms, 108 k-points): from 4 s (bands at 28 k-points) to 6 s (bands at 67 k-points) on 4 vCPUs (AMD EPYC), summing to 15 s.", "BoltzTraP2, band interpolation and Boltzmann transport (2 atoms, 6 bands, 82 irreducible k-points): 7 s on 4 vCPUs (Intel Xeon).", "BoltzTraP2, band interpolation and search for valleys (2 atoms, 6 bands, 82 irreducible k-points): 2 s on 4 vCPUs (Intel Xeon).", "Together these used 2.8 vCPU-minutes."]}}